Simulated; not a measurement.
{"formula": "Ba4PdPtCl2", "space_group": "P2/m", "property": "orbital make-up of the electronic states", "method": {"name": "r²SCAN+rVV10, with Löwdin's projections of the states", "program": "our DFT code", "known_error": "In our tests on 61 crystals, our DFT code and VASP agreed within 0.05 eV on a centre and 1 point on a share nine times in ten, but another choice of orbitals often changes a share by 10 to 60% of itself, and typically moves a centre by 0.1 eV, or by 0.3 for an early metal's d and 0.7 for a metal's p."}, "notes": ["Our DFT code projects the states on free atoms' orbitals, made orthogonal by Löwdin's method, and our own script averages over energy, so counts and shares are approximate.", "A shell's centre is the mean energy of the middle 80% of its filled states, over all its element's atoms, and its marks are the means around their 10% and 90% points. Its count includes its share of the bonds, so a formally empty shell has one too.", "Energies are from the Fermi level, and states are counted down to −12 eV, or −17 for Ba 5p and Cl 3p. A shell may have gaps between its marks, so its centre is a mean and needn't be a level. Weight in a distant band can pull a mark far out, and the centre too.", "Densities of states are of both spins, and are converged to about 5%, except beside narrow peaks and in dips. Those at the Fermi level are averaged over about 0.1 eV, so beside a steep edge they take in its tail.", "The rest of the states lies in shells that aren't named, such as most elements' outer s, or in no orbital, as between the atoms. Most metals' empty p shells aren't projected on, so their neighbours' counts and shares take in part of that weight.", "The empty d shell of Ba is projected on for the shares, and not for the counts.", "The d shell of Ba is wide enough to take in part of the neighbours' states, so its weight at the Fermi level can be too high.", "These states are calculated without spin–orbit coupling, which would split Ba 5p and Pt 5d."], "structure": {"cell": {"a": 7.709, "b": 4.446, "c": 8.294, "beta": 107.93}, "sites": [["Ba", "2m", 0.2611, 0, 0.7745], ["Ba", "2n", 0.2447, 0.5, 0.2258], ["Pd", "1a", 0, 0, 0], ["Pt", "1e", 0.5, 0.5, 0], ["Cl", "1f", 0, 0.5, 0.5], ["Cl", "1g", 0.5, 0, 0.5]], "relaxed_in": "r²SCAN+rVV10", "starting_structure": "a calculated one from the Alexandria database"}, "values": {"filled_shells": {"Ba 5p": {"electrons_per_atom": 6.0, "centre_eV": -14.31, "lower_mark_eV": -14.5, "upper_mark_eV": -14.1}, "Pd 4d": {"electrons_per_atom": 9.7, "centre_eV": -2.97, "lower_mark_eV": -3.3, "upper_mark_eV": -2.8}, "Pt 5d": {"electrons_per_atom": 9.5, "centre_eV": -3.06, "lower_mark_eV": -3.4, "upper_mark_eV": -2.8}, "Cl 3p": {"electrons_per_atom": 5.8, "centre_eV": -5.97, "lower_mark_eV": -6.2, "upper_mark_eV": -5.8}}, "states_at_the_fermi_level_per_eV_per_atom": 0.62, "mean_states_per_eV_per_atom_in_ranges_from_the_fermi_level": {"−1.5 to 0 eV": 0.17, "−0.3 to 0 eV": 0.58, "0 to 0.3 eV": 0.62, "0 to 1.5 eV": 0.71}, "shares_at_the_fermi_level_percent": {"Ba 5d": 71, "Cl 3p": 3, "Pt 5d": 1, "Pd 4d": 1, "the rest": 25}, "states_at_the_fermi_level_per_eV_per_atom_of_its_element": {"Ba 5d": 0.88, "Pd 4d": 0.032, "Pt 5d": 0.036, "Cl 3p": 0.077}}, "ground_state": {"method": "r²SCAN+rVV10", "program": "our DFT code", "energy_above_hull_meV_per_atom": 28, "magnetic_order": "none"}, "notes_on_the_results": {"notes": ["Within 1.5 eV of the Fermi level the density of states, per eV and atom and averaged over about 0.1 eV, is highest (1.36) at +0.85 eV. It stays above half of that from +0.68 to +1.03 eV. Unaveraged, it is under 0.002, as in a gap or a very light band, from about −1.53 to −0.98 eV."]}, "run_times": {"this_property": ["Our DFT code, r²SCAN+rVV10 single point with density of states, 2 runs (8 atoms, 200 k-points, 1,215-point k-mesh for the density of states): 52 to 62 s each on 16 vCPUs (Intel Xeon).", "Of these, the runs added for the analysis of the shells (methods run: r²SCAN+rVV10) used 14 vCPU-minutes.", "Of these, the runs added for the analysis of the Fermi level (methods run: r²SCAN+rVV10) used 17 vCPU-minutes.", "A calculation may also rest on runs that weren't added for it."]}}